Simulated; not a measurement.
{"formula": "ScAm(BO3)2", "space_group": "R-3", "property": "magnetic ordering temperature, exchange couplings and magnons", "method": {"name": "r²SCAN fit to collinear orders' energies, with a classical Monte Carlo", "program": "The DFT code and UppASD 6.0.2", "known_error": "Our tests had too few crystals with such spins to give its error."}, "notes": ["These values belong to the calculated collinear order, which may well not be the real one, and another order would have others.", "The couplings are from the energies of collinear orders, with the relaxed crystal held. 18 runs were made, in cells of up to 40 atoms. The k-meshes have 48 to 98 points. The order's distortion, which is averaged out of the structure, is left out of these runs too. It lowers the calculated order, so the model can understate that order's stability and its ordering temperature.", "The Curie–Weiss temperature is much rougher than an ordering temperature, and can have the wrong sign where couplings compete.", "With the same couplings, quantum spins S would have mean-field and Curie–Weiss temperatures (S + 1)/S times as large as these classical ones.", "The remaining notes are on the crystal's structure and ground state.", "Nearly all the compounds of Am from which the hull is built are copies of like elements' compounds, so a missing competing phase is likelier than usual.", "A partly filled 5f shell has several states in r²SCAN, and a calculation can end in one that is up to 0.1 eV per atom above the lowest, with another gap and another ranking of the magnetic orders. In our tests against measurement, r²SCAN bound trivalent americium too weakly, by about 0.8 eV for each Am atom, and tetravalent by 0.4. So it can make americium divalent where it really isn't.", "The ground state's moments on americium are the spins alone, without the orbital moments that spin–orbit coupling brings. In trivalent americium, the usual kind, the orbital moment cancels the spin, so americium may really have no moment.", "r²SCAN puts the filled 5f levels of americium too high and the empty ones too low, so the real gap may be much wider than r²SCAN's, as it was by 1.5 to 2 eV in our tests of three dioxides.", "With spin–orbit coupling a gap in r²SCAN is usually too narrow, so it needn't be nearer the real one than the gap without.", "r²SCAN can choose the wrong magnetic order, or give one to a crystal that really has none."], "caution": "Some of these results are doubtful; see the notes after them.", "structure": {"cell": {"a": 4.93, "c": 16.355}, "sites": [["Sc", "3a", 0, 0, 0], ["Am", "3b", 0, 0, 0.5], ["B", "6c", 0, 0, 0.2576], ["O", "18f", 0.0322, 0.2938, 0.7441]], "relaxed_in": "r²SCAN", "starting_structure": "a guess, made by putting other elements into another crystal's structure, with its cell estimated from like compounds, by learned potentials and a fit to DFT's volumes"}, "values": {"curie_temperature_K": null}, "ground_state": {"method": "r²SCAN", "program": "dft", "energy_above_hull_meV_per_atom": 23, "magnetic_order": "ferromagnetic", "kind_of_order_is_decided_in_this_method": false}, "notes_on_the_results": {"notes": ["The fit is too poor for any of the figures below to be given as a value. Such a misfit comes from couplings of more than two spins, from orbitals that are filled differently in different orders, or from longer couplings than could be fitted.", "They are fitted to E = −Σ J e·e over pairs of unit vectors, so a positive J favours parallel spins. There are 6 couplings, out to 9.3 Å, which take in those of longer bonds. Of the couplings, 2 are too small to tell from none, and taken as none. The fit misses the energies by 0.19 meV per spin, where those energies span 2.5 meV per spin. The spins are Am 6.0 μB, by the orders' net moments. Spin–orbit coupling is left out, and the functional describes the f moments of Am badly, so what follows may be far from the truth.", "The chief couplings in meV, each with the first atom's number of such neighbours: Am–Am +0.11 (6 at 7.88 Å), −0.20 (6 at 8.54 Å), +0.14 (6 at 9.30 Å), +0.12 (6 at 9.30 Å).", "All of one atom's couplings add up to: Am +1.04 meV.", "Cooled in UppASD, the model ends in a spiral with a period of about 8.4 Å, 0.18 meV per spin below this order. That gain is 25.4% of the cooled state's energy. In that state the Am–Am pairs at 8.54 Å that are parallel in this order have a mean cosine of −0.48, and the Am–Am pairs at 9.30 Å that are parallel in this order have a mean cosine of +0.47. The gain is under twice what the fit misses its own energies by, so it doesn't show which state is really lower.", "In a classical Monte Carlo (UppASD) the cooled state orders at 3.5 K, against 5.4 K in mean field. That state isn't the collinear order that was calculated. The order's stiffness depends on distant couplings, which stand in for all longer ones, so the Monte Carlo's figure is rough. The Curie–Weiss temperature is +4.0 K for these classical spins.", "The remaining notes are on the crystal's structure and ground state.", "The magnetic order is undecided, since the lowest states are too close to rank with confidence.", "A distortion to a lower symmetry strains the crystal by up to 1.3% and shifts atoms by up to 0.02 Å, which is averaged out in the structure that is given."]}, "run_times": {"this_property": ["r²SCAN single point, 18 runs (spin-polarised): from 12 s (20 atoms, 98 k-points) to 8.6 min (40 atoms, 50 k-points) on 16 vCPUs, summing to 55 min.", "UppASD, classical Heisenberg Monte Carlo temperature scan with the model's ground state (1 spin and 12 couplings per cell, supercells of some thousands of spins): 40 s on 16 vCPUs (AMD EPYC).", "Together these used 15 vCPU-hours."]}}